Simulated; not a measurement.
{"formula": "Fe3O3(PO4)", "space_group": "R3m", "property": "surface energy and band edges", "of": {"face": "(2 1 -3 1)", "terminations": ["O, with O at 0.20 Å and OP at 0.55 Å beneath it as cut", "O, with O at 0.18 Å and FeO at 0.34 Å beneath it as cut"]}, "method": {"name": "r²SCAN+U (U = 2.5 eV on Fe) on a slab", "program": "dft"}, "notes": ["The cut breaks 11.5 Fe–O (1.88 to 2.18 Å) and 1.9 P–O (1.52 Å) bonds per nm², for the two new faces together.", "The slab's two sides differ, so its energy and stress are their means, and any pair of numbers is in the order of the terminations.", "With a U, the d or f electrons at a face may have several states, and no other was sought.", "The slab is bare and stoichiometric. A learned potential (PET-OMat) chose its cut.", "The remaining notes are on the crystal's structure and ground state.", "In our tests on oxides, the gap in r²SCAN with a U missed measured ones by 0.5 eV on average, and was about as often too wide as too narrow.", "r²SCAN+U can choose the wrong magnetic order, or give one to a crystal that really has none."], "caution": "Some of these results are doubtful; see the notes after them.", "values": {"mean_surface_energy_J_per_m2": null, "ionisation_energy_eV": null, "electron_affinity_eV": null}, "structure": {"cell": {"a": 8.03, "c": 6.871}, "sites": [["Fe", "9b", 0.1298, 0.8702, 0], ["P", "3a", 0, 0, 0.5922], ["O", "3a", 0, 0, 0.8223], ["O", "9b", 0.2066, 0.7934, 0.7745], ["O", "9b", 0.2283, 0.7717, 0.1966]], "relaxed_in": "r²SCAN+U (U = 2.5 eV on Fe)", "starting_structure": "a measured one from the Crystallography Open Database", "slab": {"atoms": 176, "thickness_A": 19.6, "surface_cell": {"a": 10.27, "b": 10.34, "gamma": 78.9}}}, "ground_state": {"method": "r²SCAN+U", "program": "dft", "energy_above_hull_meV_per_atom": 6, "magnetic_order": "antiferromagnetic"}, "notes_on_the_results": {"notes": ["As cut, the slab has an electric field inside, from a polar cut or from charge that passes between its sides, and it wasn't relaxed. Another termination of this face needn't have one. Such a field tilts a slab's levels, and makes its energy depend on its thickness. So its figures are unreliable, and none is given as a value."], "on_the_method": {"known_error": "None applies, since it gives no value."}}, "run_times": {"this_property": ["The learned potential PET-OMat, first guess at the structure, which DFT may not use (22 atoms): 8 s on 4 vCPUs (AMD EPYC).", "The learned potential PET-OMat, screening and relaxations of candidate slabs, 6 runs: from 14 s (at most 96 atoms) to 7.2 min (at most 200 atoms, 7 faces) on 16 vCPUs, summing to 22 min.", "r²SCAN+U single point, 16 runs (spin-polarised): from 20 s (44 atoms, 32 k-points) to 14 min (176 atoms, 4 k-points, cell with vacuum) on 16 vCPUs (AMD EPYC), summing to 81 min.", "r²SCAN+U single point, 4 runs (22 atoms, spin-polarised): from 20 s (4×4×4 k-mesh) to 49 s (60 k-points) on 4 vCPUs (AMD EPYC), summing to 2.2 min.", "r²SCAN+U single point, 5 runs (spin-polarised, cell with vacuum): from 6.2 min (110 atoms, 63 k-points) to 39 min (176 atoms, 36 k-points) on 32 vCPUs (AMD EPYC), summing to 2.1 h.", "r²SCAN+U relaxation in a fixed cell, 4 runs (spin-polarised, cell with vacuum): from 97 s (66 atoms, 6 k-points, 6 steps) to 7.7 min (66 atoms, 30 k-points, 5 steps) on 16 vCPUs (AMD EPYC), summing to 17 min.", "r²SCAN+U relaxation in a fixed cell (110 atoms, 30 k-points, spin-polarised, cell with vacuum, 7 steps): 15 min on 32 vCPUs (AMD EPYC).", "HSE06 single point (22 atoms, 32 k-points, spin-polarised): 26 s on 16 vCPUs (AMD EPYC).", "r²SCAN+U single point with band energies (22 atoms, 32 k-points, bands at 1 k-point, spin-polarised): 17 s on 4 vCPUs (AMD EPYC).", "r²SCAN+U single point with band energies (110 atoms, 8 k-points, bands at 17 k-points, spin-polarised, cell with vacuum): 5.7 min on 16 vCPUs (AMD EPYC).", "HSE06 single point, unfinished, 2 runs (66 atoms, spin-polarised, cell with vacuum): 5.0 h (4 k-points) and 7.6 h (12 k-points) on 16 vCPUs (AMD EPYC).", "Together these used 311 vCPU-hours.", "These runs were for 6 cuts of its faces together."]}}